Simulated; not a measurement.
{"formula": "K2LaCeTe4", "space_group": "P2/m", "property": "magnetic ordering temperature, exchange couplings and magnons", "method": {"name": "r²SCAN+rVV10 fit to collinear orders' energies, with a classical Monte Carlo", "program": "The DFT code and UppASD 6.0.2", "known_error": "Our tests had too few crystals with such spins to give its error."}, "notes": ["The couplings are from the energies of collinear orders, with the relaxed crystal held. 16 runs were made, in cells of up to 32 atoms. The k-meshes have 12 to 24 points.", "The Curie–Weiss temperature is much rougher than an ordering temperature, and can have the wrong sign where couplings compete.", "With the same couplings, quantum spins S would have mean-field and Curie–Weiss temperatures (S + 1)/S times as large as these classical ones.", "The remaining notes are on the crystal's structure and ground state.", "r²SCAN leaves the 4f electron of trivalent Ce at the Fermi level, which can make an insulator a metal. A partly filled 4f shell has several states in r²SCAN, and a calculation can end in one that is up to 0.1 eV per atom above the lowest.", "r²SCAN+rVV10 can choose the wrong magnetic order, or give one to a crystal that really has none."], "caution": "Some of these results are doubtful; see the notes after them.", "structure": {"cell": {"a": 8.081, "b": 4.666, "c": 8.51, "beta": 108.45}, "sites": [["K", "1a", 0, 0, 0], ["K", "1e", 0.5, 0.5, 0], ["La", "1f", 0, 0.5, 0.5], ["Ce", "1g", 0.5, 0, 0.5], ["Te", "2m", 0.2421, 0, 0.7202], ["Te", "2n", 0.2624, 0.5, 0.281]], "relaxed_in": "r²SCAN+rVV10", "starting_structure": "a calculated one from the Alexandria database"}, "values": {"neel_temperature_K": null}, "ground_state": {"method": "r²SCAN+rVV10", "program": "dft", "energy_above_hull_meV_per_atom": 0, "magnetic_order": "antiferromagnetic"}, "notes_on_the_results": {"notes": ["Because of the f moments of Ce, none of the figures below is given as a value.", "They are fitted to E = −Σ J e·e over pairs of unit vectors, so a positive J favours parallel spins. There are 5 couplings, out to 9.3 Å, which take in those of longer bonds. The fit misses the energies by 0.01 meV per spin, where those energies span 0.68 meV per spin. The spins are Ce 1.0 μB, by the orders' net moments. Spin–orbit coupling is left out, and the functional describes the f moments of Ce badly, so what follows may be far from the truth.", "The chief couplings in meV, each with the first atom's number of such neighbours and how their spins lie: Ce–Ce −0.26 (2 at 4.67 Å, opposed), +0.02 (2 at 8.08 Å, parallel), +0.01 (2 at 8.51 Å, parallel), −0.04 (6 at 9.33 Å, 67% opposed).", "All of one atom's couplings add up to: Ce +0.65 meV. In such a sum each counts as positive where it favours this order. In the model, parallel spins lie 0.68 meV per spin above this order, with the structure held.", "In the model this order is stable against every small turn, so no spiral, canting or other order lies lower.", "In a classical Monte Carlo (UppASD) it orders at 1.3 K, against 2.5 K in mean field. The Curie–Weiss temperature is −2.7 K for these classical spins.", "Magnons, by UppASD's linear spin-wave theory without anisotropy: their band is 1.4 meV wide, and long waves travel at 0.88 km/s in the fastest direction and 0.26 in the slowest.", "The remaining notes are on the crystal's structure and ground state.", "Beside the open 4f shell of trivalent Ce, the gap in r²SCAN+rVV10 usually opens at the 4f levels, and one of this size was typically a third of HSE06's in our tests."]}, "run_times": {"this_property": ["r²SCAN+rVV10 single point, 6 runs (16 atoms, 16 k-points, spin-polarised): 2.2 to 3.7 min each on 4 vCPUs (Intel Xeon), summing to 18 min.", "r²SCAN+rVV10 single point, 10 runs (spin-polarised): from 39 s (16 atoms, 24 k-points) to 2.8 min (32 atoms, 12 k-points) on 16 vCPUs (Intel Xeon), summing to 17 min.", "UppASD, classical Heisenberg Monte Carlo temperature scan with the model's ground state and spin waves (2 spins and 12 couplings per cell, supercells of some thousands of spins): 15 s on 16 vCPUs (Intel Xeon).", "Together these used 5.7 vCPU-hours."]}}